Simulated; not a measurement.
{"formula": "RbFeF4", "space_group": "P4/mmm", "property": "altermagnetism and spin splitting", "method": {"name": "r²SCAN+U (U = 2.5 eV on Fe)", "program": "dft", "known_error": "Its classing of a given order agreed with a second analysis for all 137 antiferromagnets in our tests, so it is as sure as the calculated order and structure."}, "notes": ["In the calculated order, spins are opposed in all of the Fe–Fe pairs at 3.89 Å and in none at 5.50 Å. The real crystal's pattern can be another.", "The remaining notes are on the crystal's structure and ground state.", "A real form can lie above another if it is made at high pressure or temperature. DFT can also misrank two forms, as r²SCAN puts rutile above anatase, and hcp Co above bcc.", "In our tests on five chlorides and bromides, the gap in r²SCAN with a U was up to 1.5 eV too narrow. We have tested no fluoride, whose gap may be several eV too narrow.", "r²SCAN+U can choose the wrong magnetic order, or give one to a crystal that really has none."], "structure": {"cell": {"a": 3.888, "c": 6.427}, "sites": [["Rb", "1a", 0, 0, 0], ["Fe", "1d", 0.5, 0.5, 0.5], ["F", "2e", 0, 0.5, 0.5], ["F", "2h", 0.5, 0.5, 0.2058]], "relaxed_in": "r²SCAN+U (U = 2.5 eV on Fe)", "starting_structure": "a calculated one from the Materials Project"}, "values": {"is_altermagnet": false, "largest_spin_moment_within_a_sphere_μB": 4.03}, "ground_state": {"method": "r²SCAN+U", "program": "dft", "energy_above_hull_meV_per_atom": 18, "magnetic_order": "antiferromagnetic"}, "notes_on_the_results": {"notes": ["It isn't an altermagnet, since a translation takes one spin's atoms to the other's, which makes the two spins' bands the same at every k-point. None of the orders that were searched is one.", "The remaining notes are on the crystal's structure and ground state.", "The crystal lies 18 meV per atom above another structure of this formula, a measured one (COD 1000439) in space group Pbcm."]}}